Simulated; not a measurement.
{"formula": "Co2O3", "space_group": "R-3c", "property": "electric field gradients and quadrupole couplings", "method": {"name": "r²SCAN+U (U = 2.3 eV on Co)", "program": "dft", "known_error": "In our tests on 74 crystals, none a known magnet or with a U, 83 quadrupole couplings lay typically 10% from the measured ones, but small ones can be far off, and in four salts with nearly degenerate d orbitals Fe's Mössbauer splittings were mostly 1.6 to 3 times too large."}, "notes": ["The gradients are for atoms at rest. Vzz is the tensor's principal value of largest size. A coupling is the size of eQVzz/h, for the isotope's tabulated quadrupole moment Q (Stone, IAEA, INDC(NDS)-0833, 2021).", "The remaining notes are on the crystal's structure and ground state.", "In a compound of low-spin Fe, Co or Ni without moments, the gap in r²SCAN+U can be too wide as well as too narrow."], "values": {"sites": {"Co": {"Vzz_1e21_V_per_m2": 0.37, "asymmetry": 0.0, "Vzz_axis": "along c", "isotope": "59Co", "quadrupole_coupling_size_MHz": 3.72, "highest_NQR_line_MHz": 0.798}, "O": {"Vzz_1e21_V_per_m2": -5.81, "asymmetry": 0.25, "isotope": "17O", "quadrupole_coupling_size_MHz": 3.6, "highest_NQR_line_MHz": 1.07}}}, "structure": {"cell": {"a": 4.767, "c": 12.938}, "sites": [["Co", "12c", 0, 0, 0.1528], ["O", "18e", 0.3028, 0, 0.25]], "relaxed_in": "r²SCAN+U (U = 2.3 eV on Co)", "starting_structure": "a calculated one from the Open Quantum Materials Database"}, "ground_state": {"method": "r²SCAN+U", "program": "dft", "energy_above_hull_meV_per_atom": 44, "magnetic_order": "none"}, "notes_on_the_results": {"notes": ["By Löwdin's projections, Co's d orbitals hold 7.28 electrons, and dxy + dx²−y² − (dxz + dyz)/2 − dz² is 0.00, with z along the axis of Vzz. These counts move charge from anions to cations, so they compare only between sites with like neighbours, and to about 0.03 electron. A positive imbalance makes Vzz more positive, but uneven p orbitals, which aren't counted, often outweigh it."]}, "run_times": {"this_property": ["r²SCAN+U single point with electric field gradients (10 atoms, 448 k-points): 16 s on 4 vCPUs (Intel Xeon).", "r²SCAN+U single point (10 atoms, 448 k-points): 21 s on 4 vCPUs (Intel Xeon).", "Together these used 2.5 vCPU-minutes."]}}